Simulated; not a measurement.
{"formula": "Zr2CoCuGe2", "space_group": "P3m1", "property": "optical response and colour of a metal", "method": {"name": "r²SCAN", "program": "dft", "known_error": "In our tests on 21 metals, its reflectance near 633 nm missed the measured one by 4 percentage points in the median, but by 19 to 28 in copper, TiN and AuAl₂, and in an earlier test by 38 in VN."}, "notes": ["The spectrum is that of independent particles, without local fields or spin–orbit coupling. The free electrons' damping isn't calculated, but taken as 0.1 eV. The transitions between bands are smeared by 0.1 eV, and their lifetimes, which would smooth peaks and dips, are left out.", "A reflectance is a flat surface's at normal incidence, and the colour is that of its mirror reflection in daylight. They and ε are means over polarisations. The film is free-standing and has that mean ε, and the sunlight is AM1.5G. The sphere is far smaller than the wavelength, and a value for a range is a mean over photon energy.", "The remaining notes are on the crystal's structure and ground state.", "r²SCAN puts the magnetic metals Cr, Fe and Co too low in energy beside many of their compounds, so one that has been made can seem unstable, most of all where that element is among its competing phases."], "caution": "Some of these results are doubtful; see the notes after them.", "structure": {"cell": {"a": 4.109, "c": 6.583}, "sites": [["Zr", "1a", 0, 0, 0], ["Zr", "1a", 0, 0, 0.4824], ["Co", "1b", "1/3", "2/3", 0.155], ["Cu", "1c", "2/3", "1/3", 0.6763], ["Ge", "1b", "1/3", "2/3", 0.7625], ["Ge", "1c", "2/3", "1/3", 0.25]], "relaxed_in": "r²SCAN", "starting_structure": "a calculated one, made by putting other elements into a structure from the Materials Project or the Crystallography Open Database and relaxing it with the learned potential PET-OMat"}, "values": {"unscreened_plasma_energy_of_free_electrons_eV": null, "polarisation_of_plasmon_and_onset": "none, as they are those of the mean ε", "lowest_plasmon_eV": null, "interband_onset_eV": 0.51, "reflectance_percent": {"450 nm": 49, "550 nm": 53, "633 nm": 53, "650 nm": 53}, "permittivity_at_633_nm": {"ε1": 15, "ε2": 26}, "interband_ε2": {"0.5 eV": 0.87, "0.75 eV": 9.6, "1 eV": 31, "1.25 eV": 23, "1.5 eV": 24, "2 eV": 26, "3 eV": 16, "5 eV": 12}, "colour_CIELAB": {"L*": 78, "a*": 0, "b*": 4, "C*": 4}, "sunlight_absorbed_by_an_opaque_piece_percent": 48, "daylight_through_a_10_nm_film_percent": 17, "width_of_hyperbolic_range_eV": 0.0, "absorption_of_a_small_sphere_in_water_um2_per_um3": {"400 to 700 nm": 10, "700 to 1350 nm": 3.0}, "mean_interband_ε2_from_800_to_2500_nm": 19}, "ground_state": {"method": "r²SCAN", "program": "dft", "energy_above_hull_meV_per_atom": 14, "magnetic_order": "none"}, "notes_on_the_results": {"notes": ["In this method it is a semimetal, whose few free carriers depend on how the Fermi level is smeared. Their plasma energy comes out about 1.0 eV (1.2 across c and 0.7 along c), which is too rough to count as a value, and the plasmon gets none either.", "Up to 8 eV, the mean ε₂ of the transitions between bands has local peaks of 30 at 1.0 eV and 28 at 2.1 eV. It first reaches 1 at 0.51 eV.", "At 633 nm, depending on the polarisation, it reflects 51% across c and 56% along c, a contrast of 5 points.", "The absorption of a small sphere of it in water has no strong, clear peak between 0.5 and 5 eV, but rises to 45 μm² per μm³ by 5 eV. The sphere's plasmon needs ε₁ near −3.5 and a small ε₂.", "From 2.24 eV to 2.98 eV, ε₁ is negative for one polarisation and positive for another, and that is the widest of several such stretches. But to count as hyperbolic it has to be larger in size than ε₂ in both, and no such range is 0.05 eV wide. Within that stretch it comes nearest at 2.56 eV, where ε is 8.6 + 17i across c and −2.9 + 23i along c.", "The remaining notes are on the crystal's structure and ground state.", "The ground state's bands, in r²SCAN, touch or overlap only slightly, and that functional can close a real gap."]}, "run_times": {"this_property": ["r²SCAN single point with independent-particle optics (6 atoms, 756 k-points, 89 bands, k·p interpolation between the k-points): 76 s on 4 vCPUs (AMD EPYC)."]}}